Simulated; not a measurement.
{"formula": "Ba3CeV2O9", "space_group": "C2", "property": "magnetic ground state among collinear orders", "method": {"name": "r²SCAN+U (U = 1 eV on Ce and 1 eV on V)", "program": "dft", "known_error": "On oxides and halides with a U in our tests, it told rightly whether a magnet has a net moment or is an antiferromagnet in 158 of 184, missed measured ordered moments by 0.3 μB on average, and gave an order to 10 of 11 that really have none."}, "notes": ["The moments are spins alone, and a site's is that within a sphere whose radius is about 0.4 of its atom's shortest bond.", "A label such as O5 counts that element's sites, in the structure's order.", "A U can give moments to a compound with one d electron that really has none, as it does the metal SrVO₃, and VO₂, whose ions really pair.", "With a U, an order of the d orbitals can distort a crystal far more than it really does."], "caution": "Some of these results are doubtful; see the notes after them.", "structure": {"cell": {"a": 10.103, "b": 5.814, "c": 7.188, "beta": 90.1}, "sites": [["Ba", "2a", 0, 0, 0], ["Ba", "4c", 0.167, 0.4999, 0.319], ["Ce", "2b", 0, 0.0021, 0.5], ["V", "4c", 0.1624, 0.5086, 0.8396], ["O", "2a", 0, 0.4904, 0], ["O", "4c", 0.0853, 0.7297, 0.683], ["O", "4c", 0.0939, 0.2614, 0.6921], ["O", "4c", 0.1765, 0.9988, 0.3233], ["O", "4c", 0.245, 0.7089, 0.9923]], "relaxed_in": "r²SCAN+U (U = 1 eV on Ce and 1 eV on V)", "starting_structure": "a calculated one from the Alexandria database"}, "values": {"magnetic_order": "antiferromagnetic", "kind_of_order_is_decided_in_this_method": true, "net_moment_μB_per_formula_unit": 0.0, "site_moments_μB": {"V": [0.75, -0.75], "O5": [0.05, -0.05]}, "list_of_orders": [{"order": "the ground state's order (spins opposed in none of the V–V pairs at 4.01 Å, all at 4.11 Å and all at 5.88 Å)", "energy_meV_per_magnetic_atom": -1.2}, {"order": "spins opposed in none of the V–V pairs at 4.01 Å, all at 4.11 Å and none at 5.88 Å", "energy_meV_per_magnetic_atom": -0.5}, {"order": "spins opposed in none of the V–V pairs at 4.01 Å, half at 4.11 Å and none at 5.88 Å", "energy_meV_per_magnetic_atom": 0.0}, {"order": "parallel spins", "energy_meV_per_magnetic_atom": 0}, {"order": "spins opposed in all of the V–V pairs at 4.01 Å, all at 4.11 Å and none at 5.88 Å", "energy_meV_per_magnetic_atom": 11.6}]}, "ground_state": {"method": "r²SCAN+U", "program": "dft", "energy_above_hull_meV_per_atom": 70}, "notes_on_the_results": {"notes": ["By their coarse meshes of k-points, the list's energies can be several meV off.", "The crystal's relaxation began in space group P-3m1 with 15 atoms in the primitive cell, and didn't keep that symmetry.", "Spins are parallel out to 4.01 Å, and opposed in all of the V–V pairs at 4.11 Å and in 2/3 at 5.82 Å. The pairs that O bridges at over 140° are V–O–V at 4.01 Å (174°), all parallel; and V–O–V at 4.11 Å (171°), all opposed.", "This is the lowest state found from 11 collinear starts. The list's distances and energies, per V, are from rougher runs with fewer k-points, on the structure relaxed from parallel spins. With the full k-points, and relaxed only where that promised a gain, this state lies 1.1 meV per V below parallel spins. Relaxing this order promised next to no gain, so its structure is the one to which the parallel start relaxed. The list leaves out further states, from +0.2 up.", "The electrons with a U may settle in several states, and this is the lowest that a search found in this cell. The orbitals with a U have less symmetry than the starting structure, and the atoms were free to follow. A run that starts from free atoms' orbitals, with high parallel spins, ends instead in a metal. That lies 11 meV per atom above the lowest state that a search of the orbitals finds, with both on a starting guess that a learned potential had relaxed and DFT hadn't."]}}